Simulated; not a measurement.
{"formula": "PuICl", "space_group": "C2/m", "property": "band gap", "method": {"name": "HSE06, without phonons or spin–orbit coupling", "program": "dft", "known_error": "We have no test on such magnets, and in our tests on four magnetic dioxides of actinides HSE06 missed the measured gap by 0.3 eV on average."}, "notes": ["The least direct gap is taken within one spin.", "HSE06's band edges were sought on its k-mesh, at points where the ground state's bands lie at or near their edges, and where its own levels pointed to a narrower gap. So a place that symmetry doesn't fix is usually taken from those bands, and is only rough.", "HSE06 with spin–orbit coupling isn't set up here for magnets.", "Spin–orbit coupling, which is left out, splits a partly filled f shell, and may change this gap markedly.", "Coordinates of k are in the reciprocal axes of the conventional cell.", "The remaining notes are on the crystal's structure and ground state.", "A partly filled 5f shell has several states in r²SCAN, and a calculation can end in one that is up to 0.1 eV per atom above the lowest, with another gap and another ranking of the magnetic orders. In our tests, r²SCAN's volumes for metals with moments on plutonium ran from 6% too small to 10% too large. In our tests, r²SCAN put plutonium's dihalides, Pu₂Cl₅ and Pu₂Br₅ 50 to 150 meV per atom below mixtures of the metal and the trihalide. That is doubtful, since a study of the phase diagram of Pu and PuCl₃ found no lower chloride (Los Alamos report LADC-5728).", "The ground state's moments on plutonium are the spins alone, without the orbital moments that spin–orbit coupling brings. The real moments on plutonium, and their order, may be quite different, and in many such metals they vanish.", "DFT can miss strong correlation in the 5f bands of plutonium, so the real states at the Fermi level may be quite different.", "Without a U, r²SCAN+rVV10 can turn an insulating oxide or halide with moments into a metal.", "r²SCAN+rVV10 can give a metal moments that are too large, or that the real one lacks, and can choose the wrong order."], "caution": "The crystal's structure or ground state is in some doubt; see the notes after the results.", "structure": {"cell": {"a": 14.833, "b": 4.067, "c": 6.852, "beta": 108.15}, "sites": [["Pu", "4i", 0.2498, 0, 0.2456], ["I", "4i", 0.0967, 0, 0.8062], ["Cl", "4i", 0.3624, 0, 0.6613]], "relaxed_in": "r²SCAN+rVV10", "starting_structure": "a calculated one from the Alexandria database"}, "values": {"band_gap_eV": 0.13, "gap_type": "indirect", "valence_top_at": "Γ", "conduction_bottom_at": "near k = (0.7, 0.46, −0.53)", "least_direct_gap_eV": 0.23, "least_direct_gap_at": "near k = (0.7, 0.46, −0.53)", "band_gap_with_spin_orbit_eV": null}, "ground_state": {"method": "r²SCAN+rVV10", "program": "dft", "energy_above_hull_meV_per_atom": 75, "band_gap_eV": 0.0, "band_gap_with_spin_orbit_eV": 0.0, "magnetic_order": "ferromagnetic", "kind_of_order_is_decided_in_this_method": false}, "notes_on_the_results": {"notes": ["Both edges belong to the majority spin.", "The remaining notes are on the crystal's structure and ground state.", "The magnetic order is undecided, since the lowest states are too close to rank with confidence.", "Spin–orbit coupling takes the ground state's density of states at the Fermi level from 0.70 to 0.00 per eV per atom. So large a change may come from a sharp peak, and is then unreliable."]}, "run_times": {"this_property": ["HSE06 single point with band energies, 6 runs (6 atoms, 80 k-points, spin-polarised): from 7.7 min (bands at 13 k-points) to 69 min (bands at 7 k-points) on 16 vCPUs, summing to 4.4 h.", "PBEsol+U single point, 2 runs (6 atoms, 15 k-points, spin-polarised): 7 to 21 s each on 4 vCPUs (Intel Xeon).", "PBEsol+U search for the lowest filling of the orbitals (6 atoms, 15 k-points, spin-polarised, light settings): 18 s on 4 vCPUs (Intel Xeon).", "Together these used 71 vCPU-hours."]}}